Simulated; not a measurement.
{"formula": "RbHgFe2Cl8", "space_group": "C2/m", "property": "orbital make-up of the electronic states", "method": {"name": "r²SCAN+U+rVV10 (U = 2.5 eV on Fe), with Löwdin's projections of the states", "program": "our DFT code", "known_error": "In our tests on eleven compounds of Cr to Ni, VASP's U, which acts on other orbitals than our DFT code's, gave the d states 1 to 9 points more of the valence edge, in one made the lowest empty state another band's, and moved the d states' centre up by up to 0.4 eV and the anion's p down by up to 0.6 in the five where those were compared, while another choice of orbitals often changes a share by 10 to 60% of itself."}, "notes": ["Our DFT code projects the states on free atoms' orbitals, made orthogonal by Löwdin's method, and our own script averages over energy, so counts and shares are approximate.", "A shell's centre is the mean energy of the middle 80% of its filled states, over all its element's atoms, and its marks are the means around their 10% and 90% points. Its count includes its share of the bonds, so a formally empty shell has one too.", "Energies are from the valence-band top, and states are counted down to −12 eV, or −17 for Rb 4p, Hg 5d and Cl 3p. A shell may have gaps between its marks, so its centre is a mean and needn't be a level. Weight in a distant band can pull a mark far out, and the centre too.", "The U lowers the filled states of the shell that it acts on and raises the empty ones, so these figures depend on its size.", "The shares of the highest filled and the lowest empty state are means over any states that are degenerate with them. Those within 0.3 eV can differ, since a flatter band nearby can outweigh that state.", "These states are calculated without spin–orbit coupling, which would split Hg 5d and Rb 4p.", "The remaining notes are on the crystal's structure and ground state.", "In our tests on five chlorides and bromides, the gap in r²SCAN with a U was up to 1.5 eV too narrow.", "r²SCAN+U+rVV10 can choose the wrong magnetic order, or give one to a crystal that really has none."], "caution": "Some of these results are doubtful; see the notes after them.", "structure": {"cell": {"a": 12.677, "b": 6.967, "c": 8.008, "beta": 108.81}, "sites": [["Rb", "2a", 0, 0, 0], ["Hg", "2d", 0, 0.5, 0.5], ["Fe", "4i", 0.2128, 0, 0.6881], ["Cl", "4i", 0.1623, 0, 0.3994], ["Cl", "4i", 0.3964, 0, 0.7953], ["Cl", "8j", 0.1388, 0.2532, 0.7766]], "relaxed_in": "r²SCAN+U+rVV10 (U = 2.5 eV on Fe)", "starting_structure": "a calculated one from the Alexandria database"}, "values": {"filled_shells": {"Rb 4p": {"electrons_per_atom": 6.0, "centre_eV": -10.28, "lower_mark_eV": -10.3, "upper_mark_eV": -10.3}, "Hg 5d": {"electrons_per_atom": 10.0, "centre_eV": -5.94, "lower_mark_eV": -6.3, "upper_mark_eV": -5.0}, "Fe 3d": {"electrons_per_atom": 5.9, "centre_eV": -6.65, "lower_mark_eV": -7.5, "upper_mark_eV": -2.8}, "Cl 3p": {"electrons_per_atom": 5.6, "centre_eV": -3.19, "lower_mark_eV": -5.0, "upper_mark_eV": -2.1}}, "shares_within_0.3_eV_of_the_valence_band_top_percent": {"Cl 3p": 24, "Fe 3d": 24, "the rest": 53}, "shares_within_0.3_eV_of_the_conduction_band_bottom_percent": {"Cl 3p": 26, "the rest": 73}, "shares_of_the_highest_filled_state_percent": {"Fe 3d": 29, "Cl 3p": 25, "the rest": 46}, "shares_of_the_lowest_empty_state_percent": {"Cl 3p": 21, "the rest": 79}, "other_spins_edge_below_the_valence_band_top_eV": 1.67, "other_spins_edge_above_the_conduction_band_bottom_eV": 0.52, "top_and_bottom_have_opposite_spins": true}, "ground_state": {"method": "r²SCAN+U+rVV10", "program": "our DFT code", "energy_above_hull_meV_per_atom": 114, "magnetic_order": "ferromagnetic", "kind_of_order_is_decided_in_this_method": false}, "notes_on_the_results": {"notes": ["The highest energy at which Rb 4p holds most of the states is −10.20 eV, and the next band begins 2.60 eV above that.", "The rest of the states lies in shells that aren't named, such as most elements' outer s, or in no orbital, as between the atoms. At the valence-band top and conduction-band bottom it is so large that the named shells are a poor description. Most metals' empty p shells aren't projected on, so their neighbours' counts and shares take in part of that weight.", "The remaining notes are on the crystal's structure and ground state.", "The crystal's relaxation moved far from the starting structure.", "The magnetic order is undecided, since the lowest states are too close to rank with confidence.", "The gap depends on the order: in r²SCAN+U+rVV10 and on the same k-points, another state, with opposed spins and no net moment, has a gap that is 0.18 eV wider.", "The electrons with a U may settle in several states, and this is the lowest that a search found in this cell."]}, "run_times": {"this_property": ["Our DFT code, r²SCAN+U+rVV10 single point with density of states (12 atoms, 100 k-points, 800-point k-mesh for the density of states, spin-polarised): 2.0 min on 16 vCPUs (Intel Xeon)."]}}